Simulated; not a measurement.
{"formula": "KCrGeS3", "space_group": "P2_1/m", "property": "magnetocrystalline anisotropy and orbital moments", "method": {"name": "r²SCAN with spin–orbit coupling, in the projected form, by second variation", "program": "dft", "known_error": "On insulators with first-row d³ or high-spin d⁵ ions in our tests, it missed the measured anisotropy by up to 0.35 meV per magnetic atom. On eight of those in the DFT code, second variation missed by up to 0.13 meV, which was half of that crystal's measured value, and gave the wrong sign for one with a tiny anisotropy. r²SCAN has no unique form for spins that can tilt. On 60 random magnets with small cells, in the DFT code but with older PAW data and coarser k-meshes, the spin–orbit part in its multicollinear form, which we trust less, differed from the projected form's by a median of 21%, and had the other sign for 6. In the projected form, second variation came within 10% of self-consistent runs for 56 of the 58 of those that had both."}, "notes": ["These values belong to the calculated collinear order, which may well not be the real one, and another order would have others.", "The anisotropy is for 0 K, and includes the dipolar energy. We haven't tested the orbital moments against measurements.", "An element's sites are numbered as they come in the structure.", "The remaining notes are on the crystal's structure and ground state.", "r²SCAN can choose the wrong magnetic order, or give one to a crystal that really has none."], "caution": "Some of these results are doubtful; see the notes after them.", "values": {"anisotropy_constant_MJ_per_m3": 0.003, "anisotropy_energy_meV_per_magnetic_atom": 0.0026, "easy_axis": "[1 0 0.99]", "hard_axis": "[1 0 −0.45]", "direction_is_clear_of_the_known_error": false, "spin_magnetisation_T": 0.26, "orbital_moments_μB": {"spins along [1 0 0.99]": {"Cr": -0.017}, "spins along b": {"Cr": -0.017}}}, "structure": {"cell": {"a": 7.904, "b": 3.633, "c": 10.229, "beta": 111.22}, "sites": [["K", "2e", 0.2087, 0.25, 0.2475], ["Cr", "2e", 0.6234, 0.25, 0.1501], ["Ge", "2e", 0.144, 0.25, 0.5604], ["S", "2e", 0.1468, 0.25, 0.7869], ["S", "2e", 0.5952, 0.25, 0.9104], ["S", "2e", 0.6401, 0.25, 0.3962]], "relaxed_in": "r²SCAN", "starting_structure": "a calculated one from the Open Quantum Materials Database"}, "ground_state": {"method": "r²SCAN", "program": "dft", "energy_above_hull_meV_per_atom": 41, "magnetic_order": "ferromagnetic", "kind_of_order_is_decided_in_this_method": false}, "notes_on_the_results": {"notes": ["Spin–orbit coupling is added to the collinear state by second variation. In r²SCAN the spin moments within atomic spheres are Cr 2.77, S1 −0.03, S2 −0.08 μB. Without spin–orbit coupling, and on a rough k-mesh, the gap is about 1.1 eV.", "The easiest direction comes out as [1 0 0.99]. Spins along b cost 0.0026 meV per magnetic atom more, and along [1 0 −0.45], the hardest, 0.0357. The barrier between the first two is K = 0.0030 MJ/m³. K is less than semilocal functionals usually miss by in an insulator, so which direction is easier isn't settled.", "In meV per magnetic atom, the energy along b less that along [1 0 0.99] is made of +0.0196 from spin–orbit coupling in second variation and −0.0170 from the dipolar fields between the atoms (without a sample's shape). Half the change in each element's spin–orbit energy is K +0.0000, Cr +0.0193, Ge −0.0016, S +0.0019. That splits what two elements cause together equally between them, and would add up to the first part if second order were exact.", "Orbital moments are means over a site's atoms, projected on orthogonalised (Löwdin) atomic orbitals, in second variation, and positive where parallel to the atom's spin.", "The anisotropy field 2|K|/M would be 0.0295 T and the hardness 0.24, but no field, magnetic hardness or energy product is given as a value, since K's sign isn't settled.", "The dipolar part is summed over the spin density of the run without spin–orbit coupling. It leaves out each atom's field on itself, taking an atom to be all the points that lie nearest to it. With touching spheres as the atoms, it would be −0.0165 meV per magnetic atom, in place of −0.0170.", "In its projected form, r²SCAN sees the spin density only along the direction that is being tested, so a tilt of the spins away from that direction has no exchange field.", "The finest k-mesh has 384 points, with a smearing of 0.05 eV. The directions are compared by their free energies at that smearing. The PAW data and the cutoff, of 528 eV, are the defaults of the DFT code.", "The remaining notes are on the crystal's structure and ground state.", "The magnetic order is undecided, since the lowest states are too close to rank with confidence.", "Without a U, the gap in r²SCAN of a compound with moments on an open d shell can be several times too narrow."]}, "run_times": {"this_property": ["r²SCAN single point (12 atoms, 48 k-points, spin-polarised): 14 s on 4 vCPUs (Intel Xeon).", "NumPy and SciPy, dipolar sum over the spin density: 8 s on 4 vCPUs (Intel Xeon).", "r²SCAN single point with force-theorem magnetic anisotropy, continued from the converged state, 2 runs (12 atoms, 48 k-points, spin-polarised): 45 s and 1.8 min (384-point k-mesh for the non-self-consistent bands) on 4 vCPUs (Intel Xeon).", "Together these used 12 vCPU-minutes."]}}